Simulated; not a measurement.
{"formula": "Mg2TiRh4Ga", "space_group": "P4/mmm", "property": "orbital make-up of the electronic states", "method": {"name": "r²SCAN, with Löwdin's projections of the states", "program": "our DFT code", "known_error": "In our tests on 61 crystals, our DFT code and VASP agreed within 0.05 eV on a centre and 1 point on a share nine times in ten, but another choice of orbitals often changes a share by 10 to 60% of itself, and typically moves a centre by 0.1 eV, or by 0.3 for an early metal's d and 0.7 for a metal's p."}, "notes": ["Our DFT code projects the states on free atoms' orbitals, made orthogonal by Löwdin's method, and our own script averages over energy, so counts and shares are approximate.", "A shell's centre is the mean energy of the middle 80% of its filled states, over all its element's atoms, and its marks are the means around their 10% and 90% points. Its count includes its share of the bonds, so a formally empty shell has one too.", "Energies are from the Fermi level, and states are counted down to −12 eV, or −17 for Ti 3d, Ga 4s and Ga 4p. A shell may have gaps between its marks, so its centre is a mean and needn't be a level. Weight in a distant band can pull a mark far out, and the centre too.", "Densities of states are of both spins, and are converged to about 5%, except beside narrow peaks and in dips. Those at the Fermi level are averaged over about 0.1 eV, so beside a steep edge they take in its tail.", "The rest of the states lies in shells that aren't named, such as most elements' outer s, or in no orbital, as between the atoms. Most metals' empty p shells aren't projected on, so their neighbours' counts and shares take in part of that weight."], "values": {"filled_shells": {"Ti 3d": {"electrons_per_atom": 2.7, "centre_eV": -2.7, "lower_mark_eV": -4.3, "upper_mark_eV": -0.7}, "Rh 4d": {"electrons_per_atom": 8.6, "centre_eV": -2.64, "lower_mark_eV": -4.3, "upper_mark_eV": -1.2}, "Ga 4s": {"electrons_per_atom": 1.2, "centre_eV": -7.29, "lower_mark_eV": -8.6, "upper_mark_eV": -3.0}, "Ga 4p": {"electrons_per_atom": 2.5, "centre_eV": -3.59, "lower_mark_eV": -5.7, "upper_mark_eV": -0.9}}, "states_at_the_fermi_level_per_eV_per_atom": 0.23, "mean_states_per_eV_per_atom_in_ranges_from_the_fermi_level": {"−1.5 to 0 eV": 0.67, "−0.3 to 0 eV": 0.26, "0 to 0.3 eV": 0.18, "0 to 1.5 eV": 0.48}, "shares_at_the_fermi_level_percent": {"Rh 4d": 52, "Ti 3d": 16, "Ga 4p": 9, "Ga 4s": 1, "the rest": 23}, "states_at_the_fermi_level_per_eV_per_atom_of_its_element": {"Ti 3d": 0.29, "Rh 4d": 0.24, "Ga 4s": 0.012, "Ga 4p": 0.16}}, "structure": {"cell": {"a": 4.302, "c": 6.122}, "sites": [["Mg", "1a", 0, 0, 0], ["Mg", "1d", 0.5, 0.5, 0.5], ["Ti", "1b", 0, 0, 0.5], ["Rh", "4i", 0, 0.5, 0.2487], ["Ga", "1c", 0.5, 0.5, 0]], "relaxed_in": "r²SCAN", "starting_structure": "a calculated one from the Open Quantum Materials Database"}, "ground_state": {"method": "r²SCAN", "program": "our DFT code", "energy_above_hull_meV_per_atom": 0, "magnetic_order": "none"}, "notes_on_the_results": {"notes": ["Within 1.5 eV of the Fermi level the density of states, per eV and atom and averaged over about 0.1 eV, is highest (1.71) at the lower end of that range. Within 1.5 eV of the Fermi level it is lowest (0.17) at +0.20 eV."]}, "run_times": {"this_property": ["Our DFT code, r²SCAN single point with density of states (8 atoms, 384 k-points, 2,475-point k-mesh for the density of states): 28 s on 4 vCPUs (AMD EPYC)."]}}